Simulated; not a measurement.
{"subject": "a clean grain boundary", "material": "Ir (fcc)", "boundary": "Σ33 (714)[11-2] symmetric tilt boundary", "method": "Plane-wave PAW DFT in our DFT code, at 0 K, without vibrations or spin–orbit coupling. The cell is a periodic bicrystal of 98 atoms, with two equivalent boundaries about 12 Å apart. r²SCAN relaxed its atoms (to 0.01 eV/Å, from a shaken start in place of the program's test for saddles) and its third vector, with the other two held at r²SCAN's bulk lattice. The boundary's energy is the bicrystal's excess over the perfect crystal, on the same k-points in the plane. The work of separation is the energy to part one boundary into two faces in the same repeat, so it has no plastic work and no larger reconstruction. The faces are as the cut leaves them, and may keep part of the boundary. r²SCAN relaxed the faces on a coarser mesh, and their energy is on the bicrystal's. The values in PBEsol and RPBE are single points on r²SCAN's structures, scaled evenly to each method's own bulk volume. The bicrystal's mesh has 60 k-points, a Gaussian smearing of 0.15 eV is extrapolated to none, and the smooth cutoff's middle is 570 eV in r²SCAN, 450 eV in PBEsol and 450 eV in RPBE. The search for lower electronic states was on for these energies.", "search": "Potentials only proposed the structures. 4,187 trials, many with annealing, varied the grains' slide and the boundary's number of atoms, in repeats of up to 2 coincidence cells. Most ran on the learned potential NEP89, and the learned potential PET-MAD ranked the best. The first two searches, which were independent, did not end on the same energy. r²SCAN relaxed 5 candidates, and this is the lowest that ended soundly, or the simplest within 0.003 J/m² plus 0.7% of it. The cut is the weakest that the potential found among 87 flat and wavy ones, with the two weakest compared in r²SCAN.", "lab_check": "This sort missed its lab check, of clean boundaries in metals. The median of three of our higher-energy boundaries stood for a polycrystal. The energies were measured hot, and ours are at 0 K. Works of separation are unchecked.", "our_tests": "These are of samples from all our crystals. Of 62 boundaries searched again, about three times as long and from other seeds, 4 fell by 3 to 5% in energy and no other by over 1%. In 30, grains 1.7 times as thick changed the energy by 1.3% on average (at most 6.5%), and the excess volume by 0.03 Å (10% of its mean). Relaxing 13 again, with no symmetry and the program's own tolerances and test for saddles, left 12 within 0.5%, while one grain of the other transformed. On six, VASP's r²SCAN was within 3% of our DFT code's in the work of separation, and in the energy within 4%, or 0.003 J/m² for a twin of 0.02.", "geometry": {"relation": "The upper grain is the lower one turned by 180° about the boundary's normal.", "disorientation_deg": 33.6, "lower_grain's_directions": {"x": "[11-2]", "y": "[-131]"}, "r²SCAN_lattice_constants_A": [3.845, 3.845, 3.845], "in_series": ["symmetric tilt about [11-2], at 117.0° (the tilt angle, which is 0° on (1-10))"]}, "boundary_energy_J_m2": {"r²SCAN": 1.909, "PBEsol": 2.063, "RPBE": 1.731}, "work_of_separation_J_m2": {"r²SCAN": 4.58, "PBEsol": 4.87, "RPBE": 3.71}, "agreement": "The methods agree on the sign of the boundary's energy, and span 17% of r²SCAN's value. The methods agree on the sign of the work of separation, and span 25% of r²SCAN's value.", "r²SCAN_form": {"about": "A bond joins atoms within 3.28 Å. An atom is disturbed if its nearest shells, of twelve or more atoms, lie, as a root mean square, over a tenth of the shortest bond from their places in either grain. A hole's radius is the distance from its middle to the nearest nucleus. Counts are for one boundary.", "excess_volume_A3_per_A2": 0.41, "repeat_in_coincidence_cells": 1, "repeat's_area_A2": 60.1, "the_boundary's_plane_is": "no mirror or glide plane", "disturbed_atoms_per_nm2": 35.0, "net_bonds_missing_per_nm2": 23.3, "bonds_cut_in_separation_per_nm2": 36.6, "shortest_distances_A": {"bicrystal": {"Ir–Ir": 2.39}, "bulk": {"Ir–Ir": 2.72}}, "roomiest_hole's_radius_A": {"bicrystal": 2.29, "bulk": 1.92}}, "r²SCAN_sites": {"about": "The 12 most disturbed of the boundary's unlike sites, and then the bulk's.", "columns": ["element", "height_over_the_boundary_A", "in_each_repeat", "bonds", "shortest_bond_A", "mean_bond_A", "voronoi_volume_A3", "bader_charge_e"], "rows": [["Ir", -0.37, 1, 12, 2.71, 2.85, 16.9, -0.03], ["Ir", 0.84, 1, 10, 2.64, 2.73, 16.0, -0.04], ["Ir", 0.74, 1, 10, 2.39, 2.64, 14.2, -0.02], ["Ir", -0.43, 1, 10, 2.58, 2.7, 15.3, -0.05], ["Ir", -0.44, 1, 10, 2.52, 2.64, 14.2, -0.05], ["Ir", 0.81, 1, 10, 2.54, 2.67, 14.6, -0.03], ["Ir", -1.04, 1, 9, 2.68, 2.75, 17.6, 0.02], ["Ir", 1.3, 1, 10, 2.63, 2.78, 16.9, 0.01], ["Ir", -1.62, 1, 10, 2.39, 2.67, 14.6, 0.01], ["Ir", -0.81, 1, 11, 2.63, 2.82, 16.6, 0.0], ["Ir", 1.59, 1, 10, 2.66, 2.73, 16.6, 0.02], ["Ir", 1.15, 1, 12, 2.61, 2.81, 15.7, -0.01], ["Ir", "bulk", null, 12, 2.72, 2.72, 14.2, 0.0]]}, "r²SCAN_other_forms": [{"repeat_in_coincidence_cells": 2, "boundary_energy_J_m2": 1.914, "excess_volume_A3_per_A2": 0.39}, {"repeat_in_coincidence_cells": 1, "boundary_energy_J_m2": 1.921, "excess_volume_A3_per_A2": 0.4}], "r²SCAN_structure": {"about": "The relaxed bicrystal, in Cartesian Å. One boundary lies at z = 12.00, and the other at about 0.", "cell": [[4.709, 0.0, 0.0], [0.0, 12.752, 0.0], [0.0, 0.0, 24.004]], "atoms": ["Ir 4.55 10.42 0.74", "Ir 0.63 5.80 0.81", "Ir 1.43 1.20 0.84", "Ir 2.14 9.26 1.15", "Ir 2.94 4.65 1.30", "Ir 3.71 0.04 1.59", "Ir 4.48 8.13 2.03", "Ir 0.55 3.49 2.10", "Ir 1.39 11.67 2.31", "Ir 2.18 6.97 2.59", "Ir 2.95 2.36 2.75", "Ir 3.68 10.47 3.15", "Ir 4.48 5.81 3.31", "Ir 0.57 1.18 3.47", "Ir 1.37 9.30 3.80", "Ir 2.14 4.65 3.96", "Ir 2.92 0.04 4.23", "Ir 3.71 8.16 4.56", "Ir 4.50 3.49 4.70", "Ir 0.57 11.62 4.94", "Ir 1.36 6.98 5.18", "Ir 2.15 2.35 5.35", "Ir 2.92 10.45 5.72", "Ir 3.70 5.82 5.90", "Ir 4.50 1.17 6.11", "Ir 0.59 9.32 6.41", "Ir 1.38 4.67 6.56", "Ir 2.15 0.01 6.83", "Ir 2.93 8.15 7.13", "Ir 3.71 3.49 7.29", "Ir 4.50 11.62 7.59", "Ir 0.58 6.99 7.76", "Ir 1.39 2.32 7.91", "Ir 2.15 10.47 8.34", "Ir 2.92 5.84 8.51", "Ir 3.71 1.16 8.71", "Ir 4.51 9.33 9.02", "Ir 0.59 4.66 9.11", "Ir 1.36 0.03 9.50", "Ir 2.12 8.15 9.74", "Ir 2.87 3.44 9.89", "Ir 3.72 11.65 10.24", "Ir 4.53 6.99 10.31", "Ir 0.56 2.35 10.38", "Ir 1.37 10.49 10.97", "Ir 2.12 5.84 11.19", "Ir 4.44 4.66 11.56", "Ir 3.67 9.27 11.57", "Ir 2.66 1.16 11.63", "Ir 0.16 2.33 12.74", "Ir 4.08 6.95 12.81", "Ir 3.28 11.55 12.84", "Ir 2.57 3.49 13.15", "Ir 1.77 8.10 13.31", "Ir 1.00 12.71 13.60", "Ir 0.23 4.62 14.03", "Ir 4.16 9.26 14.11", "Ir 3.32 1.08 14.31", "Ir 2.53 5.79 14.59", "Ir 1.76 10.40 14.75", "Ir 1.03 2.28 15.15", "Ir 0.22 6.94 15.31", "Ir 4.14 11.57 15.47", "Ir 3.34 3.46 15.80", "Ir 2.56 8.11 15.96", "Ir 1.79 12.71 16.24", "Ir 1.00 4.60 16.56", "Ir 0.21 9.27 16.70", "Ir 4.14 1.13 16.95", "Ir 3.35 5.77 17.19", "Ir 2.56 10.41 17.36", "Ir 1.79 2.30 17.72", "Ir 1.01 6.94 17.90", "Ir 0.21 11.58 18.11", "Ir 4.12 3.43 18.41", "Ir 3.33 8.08 18.56", "Ir 2.56 12.74 18.83", "Ir 1.78 4.61 19.13", "Ir 0.99 9.26 19.29", "Ir 0.21 1.13 19.59", "Ir 4.13 5.77 19.76", "Ir 3.32 10.43 19.91", "Ir 2.56 2.28 20.34", "Ir 1.79 6.91 20.52", "Ir 1.00 11.59 20.71", "Ir 0.20 3.43 21.03", "Ir 4.12 8.09 21.12", "Ir 3.35 12.73 21.50", "Ir 2.59 4.60 21.75", "Ir 1.84 9.31 21.89", "Ir 0.99 1.11 22.24", "Ir 0.18 5.77 22.31", "Ir 4.15 10.41 22.38", "Ir 3.34 2.26 22.97", "Ir 2.59 6.91 23.19", "Ir 0.27 8.09 23.56", "Ir 1.04 3.48 23.57", "Ir 2.05 11.59 23.64"]}, "run_times": ["search for the boundary's low forms, on the learned potential NEP89 (in LAMMPS) and the learned potential PET-MAD, 4 runs: 523 to 1,403 s each on 16 vCPUs (AMD EPYC).", "r²SCAN relaxation of the bulk, in our DFT code (1 atoms): 14 s on 16 vCPUs (AMD EPYC).", "r²SCAN relaxation of one form of the boundary, with single points of it and of the perfect crystal, in our DFT code, 2 runs (194 to 202 atoms): 1,480 to 1,574 s each on 32 vCPUs (AMD EPYC).", "r²SCAN relaxation of one form of the boundary, with single points of it and of the perfect crystal, in our DFT code, 3 runs (98 to 100 atoms): 868 to 1,532 s each on 16 vCPUs (AMD EPYC).", "r²SCAN single points of the bicrystal and the perfect crystal, in our DFT code, in which at least one calculation stopped for want of memory: 1,947 s on 16 vCPUs (AMD EPYC).", "r²SCAN single points of the bicrystal and the perfect crystal, in our DFT code, 3 runs (98 to 202 atoms): 1,473 to 4,121 s each on 32 vCPUs (AMD EPYC).", "search for the weakest cut, on the learned potential PET-MAD (98 atoms): 202 s on 16 vCPUs (AMD EPYC).", "r²SCAN relaxation and single point of the cleaved cell, in our DFT code, 2 runs (98 atoms): 1,720 to 1,930 s each on 32 vCPUs (AMD EPYC).", "PBEsol relaxation of the bulk, in our DFT code (1 atoms): 16 s on 16 vCPUs (AMD EPYC).", "PBEsol single points of the bicrystal and the perfect crystal, in our DFT code (98 atoms): 769 s on 16 vCPUs (Intel Xeon).", "PBEsol single point of the cleaved cell, in our DFT code (98 atoms): 489 s on 32 vCPUs (AMD EPYC).", "RPBE relaxation of the bulk, in our DFT code (1 atoms): 12 s on 16 vCPUs (AMD EPYC).", "RPBE single points of the bicrystal and the perfect crystal, in our DFT code (98 atoms): 893 s on 16 vCPUs (AMD EPYC).", "RPBE single point of the cleaved cell, in our DFT code (98 atoms): 1,060 s on 32 vCPUs (Intel Xeon)."]}